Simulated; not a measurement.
{"material": "amorphous Ta₂₇Te₇₃ oxide", "nominal_atomic_percent": {"O": 68.1, "Ta": 8.61, "Te": 23.29}, "how_its_cells_were_made": "The learned potential PET-MAD-S 1.6 cooled 6 melts of about 98 atoms (starting temperature 3600 to 4200 K) at 79 to 91 K/ps, with its pressure corrected to DFT's, to 45% of their starting temperature, and then to 300 K in a few ps. VASP, in r²SCAN+rVV10 without spin, then relaxed each glass's atoms and volume at 0 K. Springs kept the hot anions from pairing. So fast a quench leaves more disorder than a real glass has, and the composition may really crystallise or unmix.", "cell": "Number 4 of 6. One cell's values scatter about the glass's.", "atoms_in_the_cell": {"O": 66, "Ta": 8, "Te": 23}, "structure": {"method": "A learned potential's quench, last relaxed in r²SCAN+rVV10 by our DFT code.", "cubic_cell_side_angstrom": 11.467, "positions_angstrom": {"O": [[0.92, 4.83, 7.75], [5.88, 3.74, 7.78], [2.38, 10.03, 9.81], [3.33, 1.38, 9.61], [8.47, 6.04, 3.92], [8.79, 7.21, 8.08], [11.39, 0.08, 8.73], [1.38, 2.24, 5.03], [4.86, 9.74, 7.67], [6.21, 5.69, 5.05], [4.1, 4.12, 3.59], [10.8, 0.75, 1.89], [8.17, 10.06, 4.19], [6.89, 8.16, 2.68], [8.67, 5.28, 11.43], [0.25, 10.68, 3.97], [6.76, 4.13, 2.82], [9.97, 9.44, 2.16], [7.21, 0.19, 0.17], [11.4, 7.26, 7.52], [9.55, 0.46, 4.95], [2.08, 1.17, 2.37], [3.01, 9.57, 3.95], [9.31, 3.33, 4.14], [6.38, 2.35, 9.93], [0.55, 9.35, 0.29], [9.97, 2.63, 7.68], [10.93, 5.86, 9.75], [3.78, 2.1, 7.02], [8.27, 4.02, 9.21], [5.48, 0.78, 8.2], [10.35, 4.91, 2.28], [4.89, 7.09, 6.95], [5.5, 9.59, 0.04], [8.48, 0.62, 2.44], [6.53, 2.72, 4.88], [4.35, 7.79, 9.56], [8.18, 8.59, 0.0], [7.58, 9.57, 6.53], [10.9, 5.39, 4.93], [5.55, 1.89, 1.71], [8.15, 4.36, 6.44], [9.66, 10.92, 11.3], [4.37, 3.69, 10.59], [4.96, 6.31, 2.25], [2.4, 7.42, 2.28], [9.03, 0.08, 7.42], [1.21, 2.05, 8.02], [0.7, 7.9, 4.51], [9.55, 8.01, 5.29], [5.39, 10.89, 2.43], [2.59, 11.18, 7.55], [10.5, 7.14, 0.67], [6.09, 6.95, 11.45], [3.05, 9.96, 1.17], [1.49, 3.31, 10.76], [1.43, 4.96, 3.31], [5.54, 9.37, 4.62], [2.93, 4.89, 1.03], [1.24, 0.64, 11.16], [8.07, 2.72, 0.47], [10.45, 2.17, 11.37], [3.24, 3.96, 8.48], [10.37, 8.78, 9.7], [4.13, 1.5, 4.17], [3.54, 6.53, 4.59]], "Ta": [[8.98, 1.01, 0.69], [4.71, 2.59, 8.9], [1.8, 0.36, 9.31], [9.99, 11.01, 3.21], [5.36, 2.76, 3.38], [3.07, 5.67, 2.77], [7.77, 4.34, 4.47], [10.06, 9.06, 0.11]], "Te": [[10.33, 6.98, 3.93], [3.7, 8.29, 7.92], [7.71, 3.01, 7.65], [0.66, 2.01, 0.83], [10.63, 5.51, 7.94], [10.8, 1.04, 7.17], [2.13, 3.37, 6.99], [5.41, 0.22, 0.64], [7.34, 8.44, 4.91], [2.75, 4.67, 10.6], [4.33, 0.1, 6.86], [6.75, 6.46, 1.81], [6.55, 8.49, 10.44], [2.3, 0.83, 4.18], [4.55, 5.54, 5.82], [7.19, 3.92, 10.85], [1.34, 8.98, 3.11], [2.32, 8.87, 11.35], [7.94, 11.37, 5.82], [9.99, 8.56, 7.83], [4.69, 9.15, 2.89], [10.53, 5.34, 0.19], [11.19, 3.91, 3.63]]}}, "density": {"method": "The volume that VASP's r²SCAN+rVV10 gave after the learned potential's quench.", "known_error": "It was 4% from the measured density (root mean square) in 45 oxide glasses and dense films.", "g_per_cm3": 5.99}, "thermal_conductivity": {"method": "Calculated by the harmonic theory of Allen and Feldman, in r²SCAN+rVV10 without spin, by our plane-wave PAW DFT code. That relaxed the cell's atoms again at its volume, to 0.003 eV/Å, and found its force constants by perturbation theory, at 500 eV and Γ. They were interpolated to 4×4×4 wavevectors, with the long-ranged forces of the Born charges. A mode's diffusivity sums its couplings to the others by the heat flux, and we gave that sum's delta function a Gaussian's standard deviation of 0.98 meV, which is four spacings of the lower half of the modes. The modes have Bose–Einstein statistics, and the structure is frozen at every temperature. Anharmonicity, the long free paths of sound waves, any electrons' heat and a film's interfaces are left out.", "known_error": "It usually reads low, and it failed its check on films. For about 55 bulk oxide glasses at room temperature, it gave a median 0.8 of the measured value, and 0.65 to 1.1 for eight in ten. About a quarter of those were measured as diffusivities, which we multiplied by our own heat capacities. For 19 oxide and nitride films the median was 0.8 too, but that range was 0.5 to 1.6, and it predicted the changes between one laboratory's films no better than assuming none. In–Zn and In–Ga–Zn oxides read 0.45 to 0.75, and no oxide of Hf or Zr could be checked. Other temperatures are nearly unchecked, and the cold values can be much lower still, as Si₃N₄'s was at 100 K.", "cautions": ["Some of these results are doubtful; see the notes after them."], "at_300_k_w_per_m_k": 0.525, "along_x_y_and_z_at_300_k_w_per_m_k": [0.63, 0.493, 0.451], "by_temperature_w_per_m_k": {"100 K": 0.305, "150 K": 0.39, "200 K": 0.449, "250 K": 0.493, "300 K": 0.525, "400 K": 0.566, "500 K": 0.59, "600 K": 0.605}, "notes_on_the_results": {"cautions": ["In this cell, some interpolated modes away from Γ are imaginary, and are left out."]}}, "dielectric_response": {"method": "Perturbation theory in r²SCAN+rVV10 by our DFT code, on a shifted 2×2×2 mesh, with the ions' part from the harmonic modes at Γ. One soft mode can dominate that part in a cell.", "known_error": "These weren't themselves checked against measurements. In 356 oxide cells both constants were a median 2% above those of a method in VASP, whose static constant erred by about 25% against measured oxides. That one was 1.6 to 1.8 times too high for five of nine films with much La or Zr, and only 0.4 to 0.6 of the four highest measured constants, those of Nb₂O₅, SrTa₂O₆, LaLuO₃ and a bismuth borate.", "electronic_dielectric_constant": 4.47, "static_dielectric_constant": 28.7, "mean_born_charges_e": {"O": -2.31, "Ta": 6.47, "Te": 4.39}}, "run_times": ["r²SCAN+rVV10 relaxation, perturbation theory with a field and Allen–Feldman sums in our DFT code (97 atoms): 652 s on 16 vCPUs (AMD EPYC)."]}